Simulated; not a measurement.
{"formula": "Pd5CdSe", "space_group": "P4/mmm", "property": "orbital make-up of the electronic states", "method": {"name": "r²SCAN, with Löwdin's projections of the states", "program": "our DFT code", "known_error": "In our tests on 61 crystals, our DFT code and VASP agreed within 0.05 eV on a centre and 1 point on a share nine times in ten, but another choice of orbitals often changes a share by 10 to 60% of itself, and typically moves a centre by 0.1 eV, or by 0.3 for an early metal's d and 0.7 for a metal's p."}, "notes": ["Our DFT code projects the states on free atoms' orbitals, made orthogonal by Löwdin's method, and our own script averages over energy, so counts and shares are approximate.", "A shell's centre is the mean energy of the middle 80% of its filled states, over all its element's atoms, and its marks are the means around their 10% and 90% points. Its count includes its share of the bonds, so a formally empty shell has one too.", "In our tests against measurement (in arXiv:1505.05245 and arXiv:2007.11150), r²SCAN put the d states of Zn and Cd 1.6 to 3.2 eV too high.", "Energies are from the Fermi level, and states are counted down to −12 eV, or −17 for Cd 4d and Se 4p. A shell may have gaps between its marks, so its centre is a mean and needn't be a level. Weight in a distant band can pull a mark far out, and the centre too.", "Densities of states are of both spins, and are converged to about 5%, except beside narrow peaks and in dips. Those at the Fermi level are averaged over about 0.1 eV, so beside a steep edge they take in its tail.", "The rest of the states lies in shells that aren't named, such as most elements' outer s, or in no orbital, as between the atoms. Most metals' empty p shells aren't projected on, so their neighbours' counts and shares take in part of that weight.", "These states are calculated without spin–orbit coupling, which would split Se 4p."], "values": {"filled_shells": {"Pd 4d": {"electrons_per_atom": 9.4, "centre_eV": -2.68, "lower_mark_eV": -4.7, "upper_mark_eV": -1.1}, "Cd 4d": {"electrons_per_atom": 10.0, "centre_eV": -8.59, "lower_mark_eV": -8.7, "upper_mark_eV": -8.0}, "Se 4p": {"electrons_per_atom": 4.2, "centre_eV": -5.71, "lower_mark_eV": -7.0, "upper_mark_eV": -1.2}}, "states_at_the_fermi_level_per_eV_per_atom": 0.34, "mean_states_per_eV_per_atom_in_ranges_from_the_fermi_level": {"−1.5 to 0 eV": 0.88, "−0.3 to 0 eV": 0.26, "0 to 0.3 eV": 0.32, "0 to 1.5 eV": 0.36}, "shares_at_the_fermi_level_percent": {"Pd 4d": 62, "Se 4p": 20, "the rest": 18}, "states_at_the_fermi_level_per_eV_per_atom_of_its_element": {"Pd 4d": 0.29, "Cd 4d": 0.005, "Se 4p": 0.48}}, "structure": {"cell": {"a": 4.027, "c": 7.075}, "sites": [["Pd", "1a", 0, 0, 0], ["Pd", "4i", 0, 0.5, 0.2834], ["Cd", "1c", 0.5, 0.5, 0], ["Se", "1b", 0, 0, 0.5]], "relaxed_in": "r²SCAN", "starting_structure": "a calculated one from the Materials Project"}, "ground_state": {"method": "r²SCAN", "program": "our DFT code", "energy_above_hull_meV_per_atom": 0, "magnetic_order": "none"}, "notes_on_the_results": {"notes": ["Within 1.5 eV of the Fermi level the density of states, per eV and atom and averaged over about 0.1 eV, is highest (2.03) at the lower end of that range. Within 1.5 eV of the Fermi level it is lowest (0.24) at −0.20 eV."]}, "run_times": {"this_property": ["Our DFT code, r²SCAN single point with density of states (7 atoms, 405 k-points, 2,560-point k-mesh for the density of states): 32 s on 4 vCPUs (AMD EPYC)."]}}